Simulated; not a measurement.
{"formula": "TiTaGe2Sb2", "space_group": "P4mm", "property": "surface energy and work function", "of": {"face": "(0 0 1)", "terminations": ["Sb, with Ti at 1.11 Å beneath it as cut", "Sb, with Ta at 1.19 Å beneath it as cut"]}, "method": {"name": "r²SCAN on a slab", "program": "dft", "known_error": "In our r²SCAN tests, work functions were 0.2 eV too low on average and up to 0.7 (37 faces of 16 crystals), and five elements' mean surface energies within 21% of measurement; compounds' are untested."}, "notes": ["The surface stress is rough: in our test on one face of a metal, it went from 0.8 to 1.9 N/m with the mesh and the thickness.", "The cut breaks 29.0 Sb–Sb (3.23 Å), 7.3 Ta–Sb (3.06 Å) and 7.3 Ti–Sb (2.99 Å) bonds per nm², for the two new faces together.", "The slab's two sides differ, so its energy and stress are their means, and any pair of numbers is in the order of the terminations.", "The slab is bare and stoichiometric. A learned potential (PET-OMat) chose its cut and starting positions, from which r²SCAN relaxed it, with its middle held. A reconstruction may have been missed, and no other thickness was tried.", "The values leave out spin–orbit coupling."], "structure": {"cell": {"a": 3.712, "c": 8.223}, "sites": [["Ti", "1a", 0, 0, 0], ["Ta", "1b", 0.5, 0.5, 0.4923], ["Ge", "2c", 0.5, 0, 0.2449], ["Sb", "1a", 0, 0, 0.6365], ["Sb", "1b", 0.5, 0.5, 0.865]], "relaxed_in": "r²SCAN", "starting_structure": "a calculated one from the Open Quantum Materials Database", "slab": {"atoms": 12, "thickness_A": 16.4, "surface_cell": {"a": 3.71, "b": 3.71, "gamma": 90.0}}}, "values": {"mean_surface_energy_J_per_m2": 0.9, "work_function_eV": [4.84, 4.99], "mean_tensile_surface_stress_averaged_over_directions_N_per_m": 1.8, "outer_atoms_move_out_from_slab_middle_A": [{"Sb": -0.03}, {"Sb": 0.03}]}, "ground_state": {"method": "r²SCAN", "program": "dft", "energy_above_hull_meV_per_atom": 4, "magnetic_order": "none"}, "run_times": {"this_property": ["The learned potential PET-OMat, first guess at the structure, which DFT may not use (6 atoms): 8 s on 4 vCPUs (Intel Xeon).", "The learned potential PET-OMat, screening and relaxations of candidate slabs, 3 runs (at most 112 atoms): from 34 s (1 face) to 93 s (12 faces) on 16 vCPUs, summing to 2.9 min.", "r²SCAN relaxation in a fixed cell, 5 runs (cell with vacuum): from 16 s (12 atoms, 100 k-points, 4 steps) to 4.3 min (60 atoms, 20 k-points, 8 steps) on 16 vCPUs (Intel Xeon), summing to 8.7 min.", "r²SCAN single point, 4 runs: from 36 s to 99 s (both of those: 6 atoms, 1,800 k-points) on 4 vCPUs (Intel Xeon), summing to 4.1 min.", "r²SCAN single point, 6 runs: from 31 s (12 atoms, 1,080 k-points) to 3.1 min (48 atoms, 60 k-points, cell with vacuum) on 16 vCPUs (Intel Xeon), summing to 9.5 min.", "Together these used 5.9 vCPU-hours.", "These runs were for 5 cuts of its faces together."]}}